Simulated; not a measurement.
{"formula": "Mg4Se3S", "space_group": "Pmn2_1", "property": "large polarons", "method": {"name": "r²SCAN+rVV10, by Fröhlich's model and Feynman's solution of it, from the band masses, the Born charges and the vibrations at Γ, with the response to a field in r²SCAN", "program": "dft", "known_error": "In our tests on six simple semiconductors and halides, the electrons' coupling lay within 20% of the value that follows from measurements in five (listed by Devreese, arXiv:cond-mat/0004497) and was half of it in CuCl (whose measured phonon we took from memory), and holes, edges of d or f bands and compounds of Pb, Bi or Po weren't tested."}, "notes": ["Spin–orbit coupling is left out. Where an edge is made of the levels of Se, other than s levels, it can change that carrier's mass severalfold, and the other values change with the mass.", "Masses are in electron masses, at the polar phonons' energy from each band edge, and α is the Fröhlich coupling. The model leaves out short-range forces, which can trap a carrier whatever its α.", "The remaining notes are on the crystal's structure and ground state.", "The gap in r²SCAN+rVV10 is typically 20 to 30% too narrow, by our tests."], "caution": "The crystal's structure or ground state is in some doubt; see the notes after the results.", "structure": {"cell": {"a": 8.321, "b": 7.206, "c": 6.701}, "sites": [["Mg", "2a", 0, 0.1542, 0], ["Mg", "2a", 0, 0.8302, 0.4825], ["Mg", "4b", 0.243, 0.6711, 0.0005], ["Se", "2a", 0, 0.1629, 0.6163], ["Se", "4b", 0.2492, 0.3322, 0.1168], ["S", "2a", 0, 0.8315, 0.1164]], "relaxed_in": "r²SCAN+rVV10", "starting_structure": "a calculated one from the Alexandria database"}, "values": {"electron_frohlich_coupling": 0.754, "electron_polaron_binding_meV": 34, "electron_polaron_mass_m_e": 0.27, "hole_frohlich_coupling": 1.86, "hole_polaron_binding_meV": 86, "hole_polaron_mass_m_e": 2.0, "mean_longitudinal_polar_phonon_meV": 45}, "ground_state": {"method": "r²SCAN+rVV10", "program": "dft", "energy_above_hull_meV_per_atom": 29, "magnetic_order": "none"}, "notes_on_the_results": {"notes": ["ε∞ is 4.13 and ε₀ is 6.62, and 1/ε∞ − 1/ε₀, as a mean over directions, is 0.0906. The longitudinal polar modes that screen most lie between 37 and 47 meV.", "Electrons, at Γ: the conductivity mass is 0.23, and α uses ⟨√m⟩² = 0.23. Summed over the polar modes, α is 0.75, and with a mean phonon of 45 meV the length √(ħ/2mω) is 19.2 Å. The polaron is bound by 34.4 meV, and its mass is 0.27.", "Holes, at Γ: the conductivity mass is 1.2, and α uses ⟨√m⟩² = 1.4. Summed over the polar modes, α is 1.86, and with a mean phonon of 45 meV the length √(ħ/2mω) is 7.7 Å. The polaron is bound by 86.3 meV, and its mass is 2.0. With the band's anisotropy, the coupling adds to the polaron's mass, to first order, as α = 2.61 would in a round band. By direction and band, the masses run from about 0.24 to 3.4 or more, so one mass stands for them only roughly. The band is no ellipsoid, and by a rough estimate its warping could change the polaron's mass by a tenth to a fifth.", "Each band within 0.12 eV of an edge is calculated out to 0.4 Å⁻¹ from it, and interpolated smoothly between the calculated directions. The conductivity mass is from the carriers' mean squared speed in those bands, by Boltzmann's weights. Their kT is set to two fifths of the phonons' energy, so that a parabolic band's current would be carried at that energy.", "For the coupling and the range of masses, a band is taken as a parabola in each direction, which understates α and the polaron's mass where it flattens further out. Where it doesn't reach the phonons' energy, the parabola is fitted where it comes nearest to that, and is rough. In the coupling, a split-off band counts by its Boltzmann factor at 300 K, or is left out if it's over 0.04 eV away and flat in some direction. A polaron's mass is the conductivity mass times the factor that Feynman's whole solution gives for the ellipsoid that best fits its band.", "The remaining notes are on the crystal's structure and ground state.", "Learned potentials relaxed some other structures of this formula and put them higher, and DFT didn't calculate them, so one may still be lower."]}, "run_times": {"this_property": ["r²SCAN+rVV10 finite-difference Γ-point phonons with their ground state (16 atoms, 24 k-points): 8.2 min on 16 vCPUs (AMD EPYC).", "r²SCAN DFPT permittivity and Born charges with their ground state (16 atoms, 24 k-points, 6×6×6 k-mesh for the field's response in a reduced basis): 2.1 min on 16 vCPUs (AMD EPYC).", "r²SCAN+rVV10 single point with band energies (16 atoms, 24 k-points, bands at 56 k-points): 22 s on 16 vCPUs (AMD EPYC).", "Together these used 2.8 vCPU-hours."]}}